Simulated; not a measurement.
{"formula": "Ag3VS4", "space_group": "Pmn2_1", "property": "dielectric response", "method": {"name": "r²SCAN perturbation theory, at 0 K", "program": "dft", "known_error": "In our tests against measurements, in r²SCAN, electronic permittivities over 5, in transition metals' compounds, were typically 16% too high (12 crystals), and static ones under 20 in those compounds were 13% off (10, mostly measured at room temperature)."}, "notes": ["In our tests on crystals that have gaps under 1.5 eV and no Pb or Bi, the electronic permittivity was up to 40% off.", "The indices and the reflectance, at normal incidence, hold well below the gap and above the vibrations, and the polarisability is by Clausius and Mossotti's relation. A single permittivity is a mean over directions, and the single index and the reflectance follow from the mean electronic permittivity. The principal indices are listed lowest first, and the birefringence is their spread.", "Tensors have x along a and y in the plane of a and b, and a Born tensor is that of the atom at its site's listed position, with a row for each direction of the field. An element's sites are numbered in the structure's order.", "The listed frequencies are harmonic, at Γ and transverse, with each degenerate set given once. Stability away from Γ wasn't calculated.", "The static permittivity is for a cell that keeps its shape, so it leaves out any part from a piezoelectric strain.", "The remaining notes are on the crystal's structure and ground state.", "r²SCAN puts Cu's and Ag's filled d levels too high, so such a compound's gap is typically 0.6 to 1.1 eV too narrow, and can close."], "caution": "Some of these results are doubtful; see the notes after them.", "structure": {"cell": {"a": 7.736, "b": 6.824, "c": 6.692}, "sites": [["Ag", "2a", 0, 0.1507, 0], ["Ag", "4b", 0.2487, 0.3221, 0.4933], ["V", "2a", 0, 0.8218, 0.5137], ["S", "2a", 0, 0.1193, 0.626], ["S", "2a", 0, 0.8242, 0.1921], ["S", "4b", 0.2309, 0.6716, 0.6204]], "relaxed_in": "r²SCAN", "starting_structure": "a calculated one from the Alexandria database"}, "values": {"static_permittivity": 13.5, "electronic_permittivity": 10.0, "ionic_permittivity": 3.5, "refractive_index": 3.17, "principal_refractive_indices": [3.119, 3.146, 3.241], "birefringence": 0.122, "reflectance_below_the_gap": 0.271, "electronic_polarisability_Å3_per_formula_unit": 31.7, "static_permittivity_tensor": [[14.1, 0, 0], [0, 12.6, 0], [0, 0, 14.0]], "electronic_permittivity_tensor": [[9.9, 0, 0], [0, 9.73, 0], [0, 0, 10.5]], "born_charges_e": [{"site": "Ag1", "mean": 1.0, "tensor": [[1.27, 0, 0], [0, 0.72, 0.08], [0, -0.07, 0.99]]}, {"site": "Ag2", "mean": 1.01, "tensor": [[0.87, 0.03, -0.08], [0, 1.2, 0.06], [0.07, 0.04, 0.97]]}, {"site": "V", "mean": 3.95, "tensor": [[4.18, 0, 0], [0, 3.43, -0.05], [0, 0.05, 4.25]]}, {"site": "S1", "mean": -1.51, "tensor": [[-0.43, 0, 0], [0, -3.23, -1.11], [0, -1.41, -0.87]]}, {"site": "S2", "mean": -1.87, "tensor": [[-0.55, 0, 0], [0, -0.56, -0.03], [0, -0.13, -4.5]]}, {"site": "S3", "mean": -1.8, "tensor": [[-3.11, 1.52, -0.93], [1.18, -1.38, 0.53], [-1.06, 0.45, -0.91]]}], "infrared_active_frequencies_cm-1": [27, 34, 41, 48, 55, 57, 57, 65, 75, 78, 87, 118, 119, 134, 143, 152, 183, 197, 201, 212, 218, 224, 229, 239, 241, 244, 251, 254, 393, 400, 432, 445, 453, 457, 473], "permittivity_that_each_adds": [0.03, 0.0, 0.0, 0.06, 0.09, 0.0, 0.19, 0.05, 0.2, 0.0, 0.02, 0.53, 0.51, 0.32, 0.06, 0.01, 0.0, 0.0, 0.0, 0.0, 0.0, 0.01, 0.0, 0.01, 0.0, 0.01, 0.0, 0.0, 0.0, 0.0, 0.54, 0.0, 0.52, 0.33, 0.01], "other_optical_frequencies_cm-1": [23, 30, 51, 71, 135, 183, 201, 235, 238, 446], "highest_polar_longitudinal_frequency_cm-1": 485}, "ground_state": {"method": "r²SCAN", "program": "dft", "energy_above_hull_meV_per_atom": 0, "magnetic_order": "none"}, "notes_on_the_results": {"notes": ["The k-mesh may be coarse for the vibrations. It wasn't refined further, since a small error in their forces would change the static permittivity by under 4%.", "The least direct gap is only 1.09 eV in r²SCAN, whose gaps are usually too narrow, so the electronic permittivity and the figures that grow with it may be too large. In our tests r²SCAN's ε∞ was 7% above measurement in GaAs, but 29% in Cu₂O, whose band edge has d states.", "Of the 3.50 that the ions add to the mean permittivity, 0.54 comes from the vibration at 432 cm⁻¹ (kinetic energy 51% V and 49% S), 0.53 from that at 118 cm⁻¹ (48% Ag, 31% S and 21% V) and 0.52 from that at 453 cm⁻¹ (50% S and 50% V). The lowest vibration that adds 0.1 or more is at 57 cm⁻¹ (88% Ag), and adds 0.19. The polar vibrations' mean frequency, weighted by what each adds and taken over inverse squares, is 119 cm⁻¹. That leaves out those under 55 cm⁻¹, which together add only 0.09.", "The lowest optical vibration's kinetic energy is 86% Ag and 14% S, and the highest one's 51% S and 49% V."]}, "run_times": {"this_property": ["r²SCAN DFPT Γ-point phonons, permittivity and Born charges with their ground state (16 atoms, 72 k-points, further k-points of its own for the field's response): 3.0 min on 16 vCPUs (Intel Xeon)."]}}